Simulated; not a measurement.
{"formula": "CsAgIrF6", "space_group": "C2", "property": "Mössbauer parameters", "of": {"nucleus": "193Ir"}, "method": {"name": "r²SCAN", "program": "dft", "known_error": "These runs use the DFT code's usual PAW data, as the ground state did."}, "notes": ["The hyperfine field rests on the calculated magnetic order, leaves out its orbital and dipolar parts, which can be as large, and isn't given as a value. It has hardly been tested at this nucleus, and may be several times off.", "Spin–orbit coupling is left out, which can move the gradients at and beside Ir. In our tests it moved some heavy elements' by next to nothing, and Bi's in Bi₂Se₃ by over half.", "The gradients are those of the magnetic state, whose order, uneven filling of the orbitals or slight distortion can give a site a gradient or an asymmetry that the structure's symmetry forbids.", "The gradient at Ir depends on how its open d shell is filled, which spin–orbit coupling, left out here, can change. In our tests on four salts of Fe with nearly degenerate d orbitals, the splittings were mostly 1.6 to 3 times too large.", "The remaining notes are on the crystal's structure and ground state.", "The magnetic orders were compared without spin–orbit coupling, which is strong on Ir, and can change which is lowest.", "r²SCAN can choose the wrong magnetic order, or give one to a crystal that really has none."], "caution": "The crystal's structure or ground state is in some doubt; see the notes after the results.", "structure": {"cell": {"a": 6.24, "b": 10.065, "c": 6.066, "beta": 91.22}, "sites": [["Cs", "2a", 0, 0, 0], ["Ag", "2b", 0, 0.6871, 0.5], ["Ir", "2b", 0, 0.3371, 0.5], ["F", "4c", 0.1365, 0.4765, 0.6705], ["F", "4c", 0.1464, 0.2037, 0.6745], ["F", "4c", 0.2461, 0.8328, 0.6916]], "relaxed_in": "r²SCAN", "starting_structure": "a calculated one from the Alexandria database"}, "values": {"sites": {"Ir": {"isomer_shift_mm_per_s": -1.71, "quadrupole_splitting_mm_per_s": -6.6, "Vzz_1e21_V_per_m2": -42.8, "asymmetry": 0.03, "Vzz_axis": "towards a neighbouring F", "contact_hyperfine_field_T": null}}}, "ground_state": {"method": "r²SCAN", "program": "dft", "energy_above_hull_meV_per_atom": 26, "magnetic_order": "ferromagnetic", "kind_of_order_is_decided_in_this_method": false}, "notes_on_the_results": {"notes": ["The parameters are for atoms at rest. Velocities are for the γ ray of 73 keV. The splitting has the sign of eQVzz, for the ground level's tabulated quadrupole moment Q of +751 mb (Stone, IAEA, INDC(NDS)-0833, 2021).", "At Ir the calculation gives a contact hyperfine field of −45.6 T, counted as positive along the crystal's net spin moment.", "By Löwdin's projections in the DFT code, Ir's d orbitals hold 6.72 electrons, and dxy + dx²−y² − (dxz + dyz)/2 − dz² is −0.65, with z along the axis of Vzz. These counts move charge from anions to cations, so they compare only between sites with like neighbours, and to about 0.03 electron. A positive imbalance makes Vzz more positive, but uneven p orbitals, which aren't counted, often outweigh it.", "The isomer shift is against Ir metal, from the density at the nucleus by a straight line that is fitted to the measured shifts of 7 sites. So few sites make the known error itself unsure, and five of them are complex ions, which we calculated in salts of our own choice.", "The remaining notes are on the crystal's structure and ground state.", "The crystal's relaxation began in space group P312 with 9 atoms in the primitive cell, and didn't keep that symmetry.", "The magnetic order is undecided, since the lowest states are too close to rank with confidence.", "Without a U, the gap in r²SCAN of a compound with moments on an open d shell can be several times too narrow.", "We don't give the band gap with spin–orbit coupling, which is in doubt."]}, "run_times": {"this_property": ["r²SCAN single point with electric field gradients (9 atoms, 192 k-points, spin-polarised): 70 s on 4 vCPUs (Intel Xeon).", "r²SCAN single point (9 atoms, 192 k-points, spin-polarised): 34 s on 16 vCPUs (Intel Xeon).", "Together these used 14 vCPU-minutes."]}}